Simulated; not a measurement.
{"formula": "Rb2Li2P2S6", "space_group": "C2/m", "property": "effective masses", "method": {"name": "r²SCAN+rVV10 without spin–orbit coupling or phonons, as the bare bands' conductivity masses, averaged over each edge's carriers at 300 K", "program": "The DFT code and BoltzTraP2 26.3.1", "known_error": "In our tests against HSE06 with spin–orbit coupling, r²SCAN's mean masses were 8% off for the electrons of 12 semiconductors and 13% off for the holes of nine, which were mostly too light."}, "notes": ["A carrier's mass is the harmonic mean over directions.", "The distance to the next band is the least at one k-point, among the states within 0.1 eV of the edge.", "Coordinates of k are in the reciprocal axes of the conventional cell.", "The remaining notes are on the crystal's structure and ground state.", "The gap in r²SCAN+rVV10 is typically 20 to 30% too narrow, by our tests."], "values": {"electron_mass_mₑ": 0.66, "electron_masses_by_direction_mₑ": {"along b": 0.38, "at 4° from c": 0.69, "at 4° from the normal to the bc plane": 2.4}, "electron_density_of_states_mass_mₑ": 1.2, "effective_density_of_conduction_states_at_300_K_per_cm3": 3.4e+19, "conduction_bottom_at": "near k = (0.61, 0, −0.52)", "distance_to_the_next_conduction_band_eV": 0.54, "hole_mass_mₑ": 1.3, "hole_masses_by_direction_mₑ": {"along b": 0.64, "at 23° from [10−1]": 2.0, "at 7° from [101]": 4.9}, "hole_density_of_states_mass_mₑ": 2.4, "effective_density_of_valence_states_at_300_K_per_cm3": 9.2e+19, "valence_top_at": "near k = (0.29, 0, 0.09)", "distance_to_the_next_valence_band_eV": 0.12}, "structure": {"cell": {"a": 12.154, "b": 7.016, "c": 7.166, "beta": 99.89}, "sites": [["Rb", "4i", 0.1651, 0, 0.7184], ["Li", "4g", 0, 0.304, 0], ["P", "4i", 0.4821, 0, 0.65], ["S", "4i", 0.3704, 0, 0.1647], ["S", "8j", 0.1007, 0.2547, 0.3184]], "relaxed_in": "r²SCAN+rVV10", "starting_structure": "a calculated one from the Alexandria database"}, "ground_state": {"method": "r²SCAN+rVV10", "program": "dft", "energy_above_hull_meV_per_atom": 47, "magnetic_order": "none"}, "run_times": {"this_property": ["r²SCAN+rVV10 single point with band energies, 5 runs (12 atoms, 36 k-points): from 5 s (bands at 257 k-points) to 16 s (bands at 273 k-points) on 16 vCPUs, summing to 59 s.", "r²SCAN+rVV10 single point with band energies (12 atoms, 36 k-points, bands at 2 k-points): 8 s on 4 vCPUs (Intel Xeon).", "BoltzTraP2, band interpolation and Boltzmann transport (12 atoms, 4 bands, 545 irreducible k-points): 7 s on 4 vCPUs (AMD EPYC).", "Together these used 17 vCPU-minutes."]}}